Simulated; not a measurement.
{"formula": "La2Co3Ge5", "space_group": "Ibam", "property": "Bader charges", "method": {"name": "r²SCAN, with Bader's analysis of the density", "program": "our DFT code", "known_error": "In our tests on over 100 crystals, our DFT code's and VASP's mean charges of an element differed by 0.01 e in the median, and by about 0.3 e at most, in perchlorates, where our DFT code's match a calculation with all the electrons."}, "notes": ["Sites are numbered by element in the order of the structure's list, and are given only where an element's atoms differ by 0.05 e or more.", "A Bader charge is not an oxidation state: in a salt it's usually smaller, and in an alloy it also counts how the atoms share the space.", "Our own script averages the atoms' charges, and gives any maximum of the density on a bond between two like atoms of a non-metal or metalloid to those atoms.", "Electrons between the atoms, as in an electride, count as an atom's unless the density has a maximum there.", "The remaining notes are on the crystal's structure and ground state.", "r²SCAN puts the magnetic metals Cr, Fe and Co too low in energy beside many of their compounds, so one that has been made can seem unstable, most of all where that element is among its competing phases.", "r²SCAN can give a metal moments that are too large, or that the real one lacks, and can choose the wrong order."], "caution": "The crystal's structure or ground state is in some doubt; see the notes after the results.", "structure": {"cell": {"a": 9.826, "b": 11.98, "c": 5.956}, "sites": [["La", "8j", 0.241, 0.3686, 0], ["Co", "4a", 0, 0, 0.25], ["Co", "8j", 0.1102, 0.6345, 0], ["Ge", "4b", 0.5, 0, 0.25], ["Ge", "8g", 0, 0.2415, 0.25], ["Ge", "8j", 0.1519, 0.1015, 0]], "relaxed_in": "r²SCAN", "starting_structure": "a calculated one from the Alexandria database"}, "values": {"mean_charges_e": {"La": 1.49, "Co": -0.32, "Ge": -0.4}, "charges_of_unlike_sites_e": {"Co1": -0.14, "Co2": -0.42, "Ge1": -0.33, "Ge2": -0.36, "Ge3": -0.48}, "mean_basin_volumes_Å3": {"La": 20.4, "Co": 14.3, "Ge": 18.3}}, "ground_state": {"method": "r²SCAN", "program": "our DFT code", "energy_above_hull_meV_per_atom": 20, "magnetic_order": "antiferromagnetic", "kind_of_order_is_decided_in_this_method": false}, "notes_on_the_results": {"notes": ["The remaining notes are on the crystal's structure and ground state.", "The magnetic order is undecided, since the lowest states are too close to rank with confidence."]}, "run_times": {"this_property": ["Our DFT code, r²SCAN single point with Bader charges (40 atoms, 160 k-points, spin-polarised): 21 min on 16 vCPUs (AMD EPYC)."]}}